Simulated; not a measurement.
{"formula": "Ce4N2Se3", "space_group": "Pnma", "property": "magnetic ground state among collinear orders", "method": {"name": "r²SCAN", "program": "dft", "known_error": "On compounds of Ce, Yb and the actinides in our tests, it told rightly whether a magnet has a net moment or is an antiferromagnet in 29 of 41, and gave moments to 30 of 43 that have no magnetic order. Its competing phases and elements may have used any of our builds. Put on one zero, their energies agreed within 0.13 meV per atom in nine of ten, but about one magnetic run in fifty ended in another state."}, "notes": ["The moments are spins alone, and a site's is that within a sphere whose radius is about 0.4 of its atom's shortest bond.", "A label such as Ce1 counts that element's sites, in the structure's order.", "r²SCAN leaves the 4f electron of trivalent Ce at the Fermi level, which can make an insulator a metal. A partly filled 4f shell has several states in r²SCAN, and a calculation can end in one that is up to 0.1 eV per atom above the lowest.", "Beside the open 4f shell of trivalent Ce, Eu or Yb, the gap in r²SCAN usually opens at the 4f levels, and was 4 to 8 times too narrow in our tests on five oxides.", "The moment on Ce is the spin alone, without the orbital moment, which opposes the spin and is usually larger."], "caution": "Some of these results are doubtful; see the notes after them.", "values": {"magnetic_order": "ferromagnetic", "kind_of_order_is_decided_in_this_method": false, "net_moment_μB_per_formula_unit": 4.0, "magnetisation_T": 0.21, "site_moments_μB": {"Ce1": 0.87, "Ce2": 0.9, "Ce3": 0.92, "N": -0.04}}, "structure": {"cell": {"a": 7.034, "b": 11.407, "c": 10.917}, "sites": [["Ce", "4c", 0.0992, 0.25, 0.1649], ["Ce", "4c", 0.2112, 0.25, 0.5321], ["Ce", "8d", 0.1602, 0.0516, 0.8856], ["N", "8d", 0.0557, 0.6214, 0.9652], ["Se", "4c", 0.4215, 0.25, 0.7657], ["Se", "8d", 0.0634, 0.5816, 0.6371]], "relaxed_in": "r²SCAN", "starting_structure": "a calculated one from the Materials Project"}, "ground_state": {"method": "r²SCAN", "program": "dft", "energy_above_hull_meV_per_atom": 0}, "notes_on_the_results": {"notes": ["By their coarse meshes of k-points, the list's energies can be several meV off.", "The magnetic order is undecided, since the lowest states are too close to rank with confidence. One of them has a net moment of 3.0 μB per formula unit, and the values are for another. The pairs that Se bridges at over 140° are Ce–Se–Ce at 5.92 to 6.45 Å (147 to 173°).", "This is the lowest state found from 87 collinear starts. The list's distances and energies, per Ce, are from rougher runs with fewer k-points, on the structure relaxed from parallel spins. With the full k-points, and relaxed only where that promised a gain, the lowest of them no longer lies lower. The list leaves out further states, from −4.2 up."]}}